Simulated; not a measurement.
{"series": "infrared bands: on Si₀.₅Ge₀.₅(100)-(2×1), with one H on each dimer atom: HfL₄ binds at Si–H and loses L as HL", "what_changes": "the ligand L", "about": "These values are gathered from the members' own records, and the series may have further members that aren't given here. A pair of members is compared in the methods that have both. The methods disagree on it if two put it in opposite orders, each by more than any stated margin, and it's otherwise too close to tell if one is within that margin. Signs are counted likewise. A percentage is null where the mean size is within the margin. Agreement between methods doesn't show that they're right.", "quantities": [{"quantity": "the harmonic wavenumber of the mean C–H stretch of CH₃ on N, after the step, in cm⁻¹", "methods_and_checks": ["Plane-wave PAW DFT on slabs in VASP 6.6.1, with each method's force constants at its own minimum, for the atoms around the named group alone. In the quantity's name, M stands for an added group's central atom, A for one of the face's own atoms other than C, N, O or a chalcogen, and Hal for a halogen. A mean is over r²SCAN+rVV10's modes of that motion, by our code's assignment, whatever their phase or intensity, so neither it nor a highest mode need be where a member's band peaks. The other methods' modes are matched to those. Anharmonicity, which these values lack, lowers a stretch of H by about 4%, or more if it's hydrogen-bonded. Against 31 measured bands of groups on semiconductors, r²SCAN+rVV10's wavenumbers (with anharmonicity for stretches of H, and otherwise harmonic) are a median 0.6% off, or 12 cm⁻¹, with 12 too high. 30 are within 6%, and the worst is 7% off. Of 23 differences of 20 cm⁻¹ or more between like bands, 23 have the right sign, and their median error is 30%. That passed our marks, which were a median of 2.5%, nine in ten within 6%, four signs in five, and differences to 50%."], "members": [{"member": "NEtMe", "r²SCAN+rVV10": 2983.0, "rev-vdW-DF2": 2899.0, "PBEsol": 2908.0}, {"member": "NMe₂", "r²SCAN+rVV10": 2987.0, "rev-vdW-DF2": 2907.0, "PBEsol": 2915.0}], "agreement": {"margin": 10.0, "all methods": {"on_each_member's_sign": {"agree": 2, "disagree": 0}, "on_each_pair's_order": {"agree": 0, "disagree": 0, "too_close_to_tell": 1}}, "rev-vdW-DF2 against r²SCAN+rVV10": {"on_each_member's_sign": {"agree": 2, "disagree": 0}, "on_each_pair's_order": {"agree": 0, "disagree": 0, "too_close_to_tell": 1}, "mean_difference": -82.0, "mean_absolute_difference_as_percent_of_the_mean_size": 2.7, "mean_absolute_difference_in_changes_between_members_as_percent_of_their_mean_size": null}, "PBEsol against r²SCAN+rVV10": {"on_each_member's_sign": {"agree": 2, "disagree": 0}, "on_each_pair's_order": {"agree": 0, "disagree": 0, "too_close_to_tell": 1}, "mean_difference": -73.5, "mean_absolute_difference_as_percent_of_the_mean_size": 2.5, "mean_absolute_difference_in_changes_between_members_as_percent_of_their_mean_size": null}}}, {"quantity": "the harmonic wavenumber of the mean umbrella of CH₃ on N, after the step, in cm⁻¹", "methods_and_checks": ["Plane-wave PAW DFT on slabs in VASP 6.6.1, with each method's force constants at its own minimum, for the atoms around the named group alone. In the quantity's name, M stands for an added group's central atom, A for one of the face's own atoms other than C, N, O or a chalcogen, and Hal for a halogen. A mean is over r²SCAN+rVV10's modes of that motion, by our code's assignment, whatever their phase or intensity, so neither it nor a highest mode need be where a member's band peaks. The other methods' modes are matched to those. Anharmonicity, which these values lack, lowers a stretch of H by about 4%, or more if it's hydrogen-bonded. Against 31 measured bands of groups on semiconductors, r²SCAN+rVV10's wavenumbers (with anharmonicity for stretches of H, and otherwise harmonic) are a median 0.6% off, or 12 cm⁻¹, with 12 too high. 30 are within 6%, and the worst is 7% off. Of 23 differences of 20 cm⁻¹ or more between like bands, 23 have the right sign, and their median error is 30%. That passed our marks, which were a median of 2.5%, nine in ten within 6%, four signs in five, and differences to 50%."], "members": [{"member": "NEtMe", "r²SCAN+rVV10": 1438.0, "rev-vdW-DF2": 1398.0, "PBEsol": 1374.0}, {"member": "NMe₂", "r²SCAN+rVV10": 1439.0, "rev-vdW-DF2": 1399.0, "PBEsol": 1375.0}], "agreement": {"margin": 10.0, "all methods": {"on_each_member's_sign": {"agree": 2, "disagree": 0}, "on_each_pair's_order": {"agree": 0, "disagree": 0, "too_close_to_tell": 1}}, "rev-vdW-DF2 against r²SCAN+rVV10": {"on_each_member's_sign": {"agree": 2, "disagree": 0}, "on_each_pair's_order": {"agree": 0, "disagree": 0, "too_close_to_tell": 1}, "mean_difference": -40.0, "mean_absolute_difference_as_percent_of_the_mean_size": 2.8, "mean_absolute_difference_in_changes_between_members_as_percent_of_their_mean_size": null}, "PBEsol against r²SCAN+rVV10": {"on_each_member's_sign": {"agree": 2, "disagree": 0}, "on_each_pair's_order": {"agree": 0, "disagree": 0, "too_close_to_tell": 1}, "mean_difference": -64.0, "mean_absolute_difference_as_percent_of_the_mean_size": 4.4, "mean_absolute_difference_in_changes_between_members_as_percent_of_their_mean_size": null}}}]}